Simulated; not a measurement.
{"formula": "VFe2Rh3", "space_group": "Cmmm", "property": "relaxed structure and formation energy", "method": {"name": "r²SCAN", "program": "dft", "known_error": "On magnetic metals in our tests, it missed measured formation enthalpies by 0.08 eV per atom and volumes by 2% on average. Its competing phases and elements may have used any of our builds. Put on one zero, their energies agreed within 0.13 meV per atom in nine of ten, but about one magnetic run in fifty ended in another state."}, "notes": ["A learned potential took the relaxation's first steps, and DFT finished it. No distortion of lower symmetry was looked for, except any that an order of spins or orbitals brings, so the crystal may be unstable against one.", "The hull is built from a list of measured and predicted phases of these elements, in the same method. Most of those were relaxed by a learned potential and then loosely by DFT, which in a few left the potential's cell as it was.", "In our tests the cohesive energies of 22 transition metals missed by 0.4 eV per atom on average, and a compound carries its elements' errors in proportion.", "The states at the Fermi level are averaged over about 0.1 eV.", "A label such as Fe1 counts that element's sites, in the structure's order.", "The formation energy is relative to bcc V, ferromagnetic bcc Fe and fcc Rh.", "Our list of phases has no other structure of this formula, so none was compared.", "r²SCAN puts the magnetic metals Cr, Fe and Co too low in energy beside many of their compounds, so one that has been made can seem unstable, most of all where that element is among its competing phases. In our tests, the formation energies of CoSb, Co₂P, Zr₂Co, HfCo₂, FeGe, FeSi and Cr₃Si lay about 0.1 to 0.2 eV per atom above measured ones, but those of Pt's alloys with Cr or Fe (CrPt₃, FePt, FePt₃ and Fe₃Pt) lay about as far below.", "r²SCAN can give a metal moments that are too large, or that the real one lacks, and can choose the wrong order."], "structure": {"cell": {"a": 3.965, "b": 11.842, "c": 6.848}, "sites": [["V", "4i", 0, 0.3429, 0], ["Fe", "2a", 0, 0, 0], ["Fe", "2d", 0, 0, 0.5], ["Fe", "4j", 0, 0.3293, 0.5], ["Rh", "4l", 0, 0.5, 0.262], ["Rh", "8n", 0, 0.168, 0.2441]], "relaxed_in": "r²SCAN", "before_relaxation": {"source": "a calculated one from the Alexandria database", "space_group": "Cmmm", "cell": {"a": 3.862, "b": 11.584, "c": 7.187}, "sites": [["V", "4i", 0, 0.3467, 0], ["Fe", "2a", 0, 0, 0], ["Fe", "2d", 0, 0, 0.5], ["Fe", "4j", 0, 0.3273, 0.5], ["Rh", "4l", 0, 0.5, 0.2564], ["Rh", "8n", 0, 0.1675, 0.2387]]}}, "values": {"formation_energy_eV_per_atom": -0.265, "energy_above_hull_meV_per_atom": 50, "cohesive_energy_eV_per_atom": 5.32, "band_gap_eV": 0.0, "states_at_fermi_level_per_eV_per_atom": 0.69, "unenhanced_sommerfeld_coefficient_mJ_per_K2_per_mol_of_atoms": 1.62, "density_g_per_cm3": 9.74, "volume_Å3_per_atom": 13.4, "magnetic_order": "ferrimagnetic", "kind_of_order_is_decided_in_this_method": true, "net_moment_μB_per_formula_unit": 6.62, "dimensions_of_bonding": 3, "is_polar": false, "nearest_neighbours_Å": {"Fe–Rh": 2.57, "V–Rh": 2.58}, "neighbours": {"V": "8 Rh (2 at 2.58, 4 at 2.60 and 2 at 2.66 Å), 2 Fe at 2.72 Å and 2 V at 2.96 Å [cuboctahedron]", "Fe1": "8 Rh (4 at 2.60 and 4 at 2.67 Å) and 4 V at 2.72 Å [cuboctahedron]", "Fe2": "8 Rh (4 at 2.57 and 4 at 2.65 Å) and 4 Fe at 2.83 Å [cuboctahedron]", "Fe3": "8 Rh (2 at 2.59, 2 at 2.60 and 4 at 2.65 Å) and 4 Fe (2 at 2.73 and 2 at 2.83 Å) [cuboctahedron]", "Rh1": "6 Fe (2 at 2.57, 2 at 2.60 and 2 at 2.67 Å), 2 V at 2.58 Å and 4 Rh at 2.81 Å [cuboctahedron]", "Rh2": "5 Fe (1 at 2.59, 1 at 2.60 and 3 at 2.65 Å), 3 V (2 at 2.60 and 1 at 2.66 Å) and 4 Rh (2 at 2.78 and 2 at 2.81 Å) [cuboctahedron]"}, "lowest_mixture_of_other_formulas": [{"formula": "Fe5Rh3", "space_group": "Cmmm", "share_of_atoms": 0.533, "formation_energy_eV_per_atom": -0.212, "structure_is_from": "Alexandria"}, {"formula": "VRh3", "space_group": "P6_3/mmc", "share_of_atoms": 0.267, "formation_energy_eV_per_atom": -0.424, "structure_is_from": "the Materials Project"}, {"formula": "VRh", "space_group": "Cmmm", "share_of_atoms": 0.2, "formation_energy_eV_per_atom": -0.442, "structure_is_from": "the Materials Project"}], "energy_above_that_mixture_meV_per_atom": 50}, "notes_on_the_results": {"notes": ["The VRh₃ in the mixture lies 9 meV per atom below a measured form, which is in space group Pm-3m (COD 1523066)."]}, "run_times": {"relaxation_and_ground_state": ["The learned potential PET-OMat, first guess at the structure, which DFT may not use (12 atoms): 13 s on 4 vCPUs (AMD EPYC).", "r²SCAN single point (12 atoms, 72 k-points, spin-polarised): 35 s on 4 vCPUs (AMD EPYC).", "r²SCAN single point, 4 runs (12 atoms, 300 k-points, spin-polarised, light settings): 29 to 75 s each on 16 vCPUs, summing to 3.1 min.", "r²SCAN relaxation, 3 runs (spin-polarised): from 19 s (12 atoms, 240 k-points, 9 steps) to 75 s (24 atoms, 112 k-points, 7 steps) on 16 vCPUs, summing to 2.7 min.", "r²SCAN single point (12 atoms, 300 k-points, light settings): 19 s on 4 vCPUs (Intel Xeon).", "r²SCAN single point, 45 runs (spin-polarised): from 6 s (12 atoms, 300 k-points, light settings) to 1.9 min (24 atoms, 150 k-points, light settings) on 16 vCPUs, summing to 25 min.", "r²SCAN single point with band energies (12 atoms, 540 k-points, bands at 244 k-points, spin-polarised): 59 s on 16 vCPUs (Intel Xeon).", "Together these used 8.5 vCPU-hours."]}}